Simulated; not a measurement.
{"material": "amorphous P₀.₈Dy₀.₂O₁.₆₇N₀.₄₂ on GaN", "family": "amorphous insulators on GaN and silicon carbide", "design": {"channel": "GaN", "host": "P", "guest": "Dy", "share": 0.2, "nitrogen": 0.2}, "what": "one periodic stack of amorphous P₀.₈Dy₀.₂O₁.₆₇N₀.₄₂ and GaN(0001), with two interfaces", "formula": "Dy8Ga120H18N138O74P32", "method": "Quenched from the melt with the learned potential PET-MAD, and partly relaxed in r²SCAN (our DFT code) with the channel's inner planes held. The barriers use this stack's line-up, HSE06 edges for the channel, and dielectric-dependent PBE0 edges for the vibrating glass. The channel is two mirrored halves, whose backs are capped with hydrogen and face each other across a gap.", "check_against_measurements": {"summary": "Barriers for holes were compared with 18 photoemission values from three groups, mostly of simple oxides on GaN. A change of insulator within one group's values was 0.63 eV off, against 1.03 eV for predicting no change, but among the metal oxides alone it was hardly better than predicting no change. Barriers for electrons failed the same check (1.6 eV off, no better than no change), and oxynitrides, the interface's own dipole and the other properties are unchecked.", "properties": {"barrier for holes": {"bar": "missed, with an error in a change of 0.63 eV, where 0.5 was allowed and predicting no change gives 1.03", "least_change_taken_as_resolved": "0.65 eV"}}, "failed": {"barrier for electrons": "an error in a change of 1.63 eV, against a bar of 0.50 and 1.60 for predicting no change"}}, "known_limit": "Against 12 measured cases on GaN and SiC, ten of this method's conduction edges were within about 0.8 eV, as often high as low. MgO's was about 3 eV too low, and that of an oxide of Al and Ti 1.5 eV too high. So a change in the barrier for electrons between insulators was no better than predicting none. Where our DFT code holds a lanthanide's 4f shell in the core, it uses pslibrary's PAW files with an added f projector. That projector was set by agreement with VASP, so a repeat in VASP isn't wholly independent.", "caveats": ["The learned potential treated Dy as Y. DFT has Dy with its 4f shell in the core, so the edges leave out any 4f levels.", "By our own rule, a cell is partly crystallised if its cations' strongest Bragg peak is over half a perfect crystal's. Glassy ones have 0.15 to 0.4 of it, and some lie between.", "The hybrid's gaps of these glasses can miss those of real films by about 2 eV either way. Silica's is 9.9 eV against a measured 8.9 (Afanas'ev and Stesmans, 2000), and MgO's barriers on GaN are 2.3 eV for holes and 0.1 for electrons, against a measured 1.2 and 2.8 (Supardan and colleagues, 2019)."], "quench_ps": 13.8, "partly_crystallised": false, "strongest_bragg_peak_of_the_cations": 0.257, "barriers_ev": {"electrons": 4.181, "holes": 0.741}, "r2scan_gap_at_one_k_point_ev": 1.295, "largest_force_left_ev_angstrom": 0.513, "structure_from_learned_potential": {"lattice_angstrom": [[9.567, 5.524, 0.0], [-9.567, 5.524, 0.0], [0.0, 0.0, 49.091]], "sites_fractional": [["Ga", 0.0014, 0.5029, 0.5703], ["Ga", 0.1745, 0.8446, 0.5757], ["Ga", 0.0011, 0.9956, 0.5732], ["Ga", 0.1659, 0.3352, 0.5705], ["Ga", 0.3404, 0.6699, 0.5704], ["Ga", 0.3428, 0.1716, 0.5714], ["Ga", 0.5002, 0.5003, 0.569], ["Ga", 0.6717, 0.8346, 0.5715], ["Ga", 0.5053, 0.0016, 0.5691], ["Ga", 0.6702, 0.3396, 0.5704], ["Ga", 0.8323, 0.6688, 0.5706], ["Ga", 0.8365, 0.1679, 0.5694], ["N", 0.1716, 0.674, 0.5611], ["N", 0.3373, 0.0026, 0.5585], ["N", 0.1692, 0.1664, 0.5607], ["N", 0.3323, 0.4996, 0.5579], ["N", 0.506, 0.8355, 0.5568], ["N", 0.5031, 0.3353, 0.5565], ["N", 0.6647, 0.6678, 0.5574], ["N", 0.8382, 0.0004, 0.5588], ["N", 0.6709, 0.1723, 0.5585], ["N", 0.8366, 0.505, 0.5582], ["N", 0.0066, 0.8338, 0.5589], ["N", 0.0017, 0.3361, 0.5565], ["Ga", 0.1675, 0.6689, 0.5196], ["Ga", 0.3329, 0.9997, 0.5188], ["Ga", 0.1667, 0.1661, 0.5194], ["Ga", 0.333, 0.4999, 0.5182], ["Ga", 0.5012, 0.8333, 0.5179], ["Ga", 0.5001, 0.333, 0.5177], ["Ga", 0.6664, 0.6672, 0.5181], ["Ga", 0.8341, 0.9994, 0.5187], ["Ga", 0.6672, 0.1678, 0.5183], ["Ga", 0.8337, 0.5009, 0.5184], ["Ga", 0.0019, 0.8336, 0.5192], ["Ga", 0.0004, 0.3338, 0.5177], ["N", 0.0, 0.5, 0.5056], ["N", 0.1667, 0.8333, 0.5056], ["N", 0.0, 0.0, 0.5056], ["N", 0.1667, 0.3333, 0.5056], ["N", 0.3333, 0.6667, 0.5056], ["N", 0.3333, 0.1667, 0.5056], ["N", 0.5, 0.5, 0.5056], ["N", 0.6667, 0.8333, 0.5056], ["N", 0.5, 0.0, 0.5056], ["N", 0.6667, 0.3333, 0.5056], ["N", 0.8333, 0.6667, 0.5056], ["N", 0.8333, 0.1667, 0.5056], ["Ga", 0.0, 0.5, 0.4657], ["Ga", 0.1667, 0.8333, 0.4657], ["Ga", 0.0, 0.0, 0.4657], ["Ga", 0.1667, 0.3333, 0.4657], ["Ga", 0.3333, 0.6667, 0.4657], ["Ga", 0.3333, 0.1667, 0.4657], ["Ga", 0.5, 0.5, 0.4657], ["Ga", 0.6667, 0.8333, 0.4657], ["Ga", 0.5, 0.0, 0.4657], ["Ga", 0.6667, 0.3333, 0.4657], ["Ga", 0.8333, 0.6667, 0.4657], ["Ga", 0.8333, 0.1667, 0.4657], ["N", 0.1667, 0.6667, 0.4527], ["N", 0.3333, 1.0, 0.4527], ["N", 0.1667, 0.1667, 0.4527], ["N", 0.3333, 0.5, 0.4527], ["N", 0.5, 0.8333, 0.4527], ["N", 0.5, 0.3333, 0.4527], ["N", 0.6667, 0.6667, 0.4527], ["N", 0.8333, 1.0, 0.4527], ["N", 0.6667, 0.1667, 0.4527], ["N", 0.8333, 0.5, 0.4527], ["N", 0.0, 0.8333, 0.4527], ["N", 1.0, 0.3333, 0.4527], ["Ga", 0.1667, 0.6667, 0.4128], ["Ga", 0.3333, 1.0, 0.4128], ["Ga", 0.1667, 0.1667, 0.4128], ["Ga", 0.3333, 0.5, 0.4128], ["Ga", 0.5, 0.8333, 0.4128], ["Ga", 0.5, 0.3333, 0.4128], ["Ga", 0.6667, 0.6667, 0.4128], ["Ga", 0.8333, 1.0, 0.4128], ["Ga", 0.6667, 0.1667, 0.4128], ["Ga", 0.8333, 0.5, 0.4128], ["Ga", 0.0, 0.8333, 0.4128], ["Ga", 1.0, 0.3333, 0.4128], ["N", 0.0, 0.5, 0.3998], ["N", 0.1667, 0.8333, 0.3998], ["N", 0.0, 0.0, 0.3998], ["N", 0.1667, 0.3333, 0.3998], ["N", 0.3333, 0.6667, 0.3998], ["N", 0.3333, 0.1667, 0.3998], ["N", 0.5, 0.5, 0.3998], ["N", 0.6667, 0.8333, 0.3998], ["N", 0.5, 0.0, 0.3998], ["N", 0.6667, 0.3333, 0.3998], ["N", 0.8333, 0.6667, 0.3998], ["N", 0.8333, 0.1667, 0.3998], ["Ga", 0.0, 0.5, 0.3599], ["Ga", 0.1667, 0.8333, 0.3599], ["Ga", 0.0, 0.0, 0.3599], ["Ga", 0.1667, 0.3333, 0.3599], ["Ga", 0.3333, 0.6667, 0.3599], ["Ga", 0.3333, 0.1667, 0.3599], ["Ga", 0.5, 0.5, 0.3599], ["Ga", 0.6667, 0.8333, 0.3599], ["Ga", 0.5, 0.0, 0.3599], ["Ga", 0.6667, 0.3333, 0.3599], ["Ga", 0.8333, 0.6667, 0.3599], ["Ga", 0.8333, 0.1667, 0.3599], ["N", 0.1667, 0.6667, 0.3469], ["N", 0.3333, 1.0, 0.3469], ["N", 0.1667, 0.1667, 0.3469], ["N", 0.3333, 0.5, 0.3469], ["N", 0.5, 0.8333, 0.3469], ["N", 0.5, 0.3333, 0.3469], ["N", 0.6667, 0.6667, 0.3469], ["N", 0.8333, 1.0, 0.3469], ["N", 0.6667, 0.1667, 0.3469], ["N", 0.8333, 0.5, 0.3469], ["N", 0.0, 0.8333, 0.3469], ["N", 1.0, 0.3333, 0.3469], ["H", 0.3333, 1.0, 0.3261], ["H", 0.1667, 0.1667, 0.3261], ["H", 0.3333, 0.5, 0.3261], ["H", 0.5, 0.8333, 0.3261], ["H", 0.6667, 0.6667, 0.3261], ["H", 0.6667, 0.1667, 0.3261], ["H", 0.8333, 0.5, 0.3261], ["H", 0.0, 0.8333, 0.3261], ["H", 1.0, 0.3333, 0.3261], ["Ga", 0.0009, 0.4954, 0.0053], ["Ga", 0.1674, 0.8361, 0.9991], ["Ga", 0.9946, 0.9923, 0.9978], ["Ga", 0.1699, 0.3305, 0.0011], ["Ga", 0.3464, 0.6708, 0.0002], ["Ga", 0.3395, 0.1632, 0.001], ["Ga", 0.5028, 0.4991, 0.9999], ["Ga", 0.6419, 0.8196, 0.997], ["Ga", 0.4937, 0.9922, 0.0001], ["Ga", 0.673, 0.3433, 0.997], ["Ga", 0.8464, 0.6675, 0.001], ["Ga", 0.833, 0.166, 0.0054], ["N", 0.1725, 0.6675, 0.0113], ["N", 0.3333, 0.9971, 0.0149], ["N", 0.1669, 0.1611, 0.0112], ["N", 0.3357, 0.4972, 0.0129], ["N", 0.5014, 0.8385, 0.0166], ["N", 0.5045, 0.3339, 0.0127], ["N", 0.6724, 0.6685, 0.0104], ["N", 0.8229, 0.9922, 0.0109], ["N", 0.6651, 0.1699, 0.0099], ["N", 0.8322, 0.498, 0.0156], ["N", 0.0038, 0.8352, 0.0139], ["N", 0.0042, 0.3265, 0.0152], ["Ga", 0.1695, 0.6693, 0.0525], ["Ga", 0.3332, 0.9992, 0.0534], ["Ga", 0.1666, 0.165, 0.0521], ["Ga", 0.3341, 0.5001, 0.0529], ["Ga", 0.501, 0.8346, 0.0544], ["Ga", 0.5011, 0.3335, 0.0525], ["Ga", 0.6679, 0.6677, 0.0519], ["Ga", 0.8315, 0.9966, 0.0523], ["Ga", 0.6644, 0.1672, 0.0525], ["Ga", 0.8315, 0.4995, 0.0541], ["Ga", 0.0012, 0.8338, 0.053], ["Ga", 0.0015, 0.3327, 0.0547], ["N", 0.0, 0.5, 0.0659], ["N", 0.1667, 0.8333, 0.0659], ["N", 0.0, 0.0, 0.0659], ["N", 0.1667, 0.3333, 0.0659], ["N", 0.3333, 0.6667, 0.0659], ["N", 0.3333, 0.1667, 0.0659], ["N", 0.5, 0.5, 0.0659], ["N", 0.6667, 0.8333, 0.0659], ["N", 0.5, 0.0, 0.0659], ["N", 0.6667, 0.3333, 0.0659], ["N", 0.8333, 0.6667, 0.0659], ["N", 0.8333, 0.1667, 0.0659], ["Ga", 0.0, 0.5, 0.1058], ["Ga", 0.1667, 0.8333, 0.1058], ["Ga", 0.0, 0.0, 0.1058], ["Ga", 0.1667, 0.3333, 0.1058], ["Ga", 0.3333, 0.6667, 0.1058], ["Ga", 0.3333, 0.1667, 0.1058], ["Ga", 0.5, 0.5, 0.1058], ["Ga", 0.6667, 0.8333, 0.1058], ["Ga", 0.5, 0.0, 0.1058], ["Ga", 0.6667, 0.3333, 0.1058], ["Ga", 0.8333, 0.6667, 0.1058], ["Ga", 0.8333, 0.1667, 0.1058], ["N", 0.1667, 0.6667, 0.1188], ["N", 0.3333, 1.0, 0.1188], ["N", 0.1667, 0.1667, 0.1188], ["N", 0.3333, 0.5, 0.1188], ["N", 0.5, 0.8333, 0.1188], ["N", 0.5, 0.3333, 0.1188], ["N", 0.6667, 0.6667, 0.1188], ["N", 0.8333, 1.0, 0.1188], ["N", 0.6667, 0.1667, 0.1188], ["N", 0.8333, 0.5, 0.1188], ["N", 0.0, 0.8333, 0.1188], ["N", 1.0, 0.3333, 0.1188], ["Ga", 0.1667, 0.6667, 0.1587], ["Ga", 0.3333, 1.0, 0.1587], ["Ga", 0.1667, 0.1667, 0.1587], ["Ga", 0.3333, 0.5, 0.1587], ["Ga", 0.5, 0.8333, 0.1587], ["Ga", 0.5, 0.3333, 0.1587], ["Ga", 0.6667, 0.6667, 0.1587], ["Ga", 0.8333, 1.0, 0.1587], ["Ga", 0.6667, 0.1667, 0.1587], ["Ga", 0.8333, 0.5, 0.1587], ["Ga", 0.0, 0.8333, 0.1587], ["Ga", 1.0, 0.3333, 0.1587], ["N", 0.0, 0.5, 0.1718], ["N", 0.1667, 0.8333, 0.1718], ["N", 0.0, 0.0, 0.1718], ["N", 0.1667, 0.3333, 0.1718], ["N", 0.3333, 0.6667, 0.1718], ["N", 0.3333, 0.1667, 0.1718], ["N", 0.5, 0.5, 0.1718], ["N", 0.6667, 0.8333, 0.1718], ["N", 0.5, 0.0, 0.1718], ["N", 0.6667, 0.3333, 0.1718], ["N", 0.8333, 0.6667, 0.1718], ["N", 0.8333, 0.1667, 0.1718], ["Ga", 0.0, 0.5, 0.2116], ["Ga", 0.1667, 0.8333, 0.2116], ["Ga", 0.0, 0.0, 0.2116], ["Ga", 0.1667, 0.3333, 0.2116], ["Ga", 0.3333, 0.6667, 0.2116], ["Ga", 0.3333, 0.1667, 0.2116], ["Ga", 0.5, 0.5, 0.2116], ["Ga", 0.6667, 0.8333, 0.2116], ["Ga", 0.5, 0.0, 0.2116], ["Ga", 0.6667, 0.3333, 0.2116], ["Ga", 0.8333, 0.6667, 0.2116], ["Ga", 0.8333, 0.1667, 0.2116], ["N", 0.1667, 0.6667, 0.2247], ["N", 0.3333, 1.0, 0.2247], ["N", 0.1667, 0.1667, 0.2247], ["N", 0.3333, 0.5, 0.2247], ["N", 0.5, 0.8333, 0.2247], ["N", 0.5, 0.3333, 0.2247], ["N", 0.6667, 0.6667, 0.2247], ["N", 0.8333, 1.0, 0.2247], ["N", 0.6667, 0.1667, 0.2247], ["N", 0.8333, 0.5, 0.2247], ["N", 0.0, 0.8333, 0.2247], ["N", 1.0, 0.3333, 0.2247], ["H", 0.3333, 1.0, 0.2454], ["H", 0.1667, 0.1667, 0.2454], ["H", 0.3333, 0.5, 0.2454], ["H", 0.5, 0.8333, 0.2454], ["H", 0.6667, 0.6667, 0.2454], ["H", 0.6667, 0.1667, 0.2454], ["H", 0.8333, 0.5, 0.2454], ["H", 0.0, 0.8333, 0.2454], ["H", 1.0, 0.3333, 0.2454], ["N", 0.7011, 0.6372, 0.7444], ["O", 0.7552, 0.2887, 0.6952], ["N", 0.9555, 0.7655, 0.7042], ["O", 0.7683, 0.9606, 0.9216], ["P", 0.7298, 0.9943, 0.8948], ["O", 0.2161, 0.8797, 0.7188], ["O", 0.4167, 0.1943, 0.7901], ["O", 0.2979, 0.3154, 0.9245], ["N", 0.2584, 0.9204, 0.6149], ["O", 0.8709, 0.1187, 0.8813], ["O", 0.1635, 0.3396, 0.9629], ["P", 0.7509, 0.1545, 0.702], ["P", 0.6203, 0.8017, 0.8486], ["O", 0.2584, 0.0682, 0.8296], ["P", 0.5338, 0.8588, 0.6184], ["N", 0.0131, 0.7235, 0.621], ["Dy", 0.2596, 0.522, 0.8686], ["P", 0.99, 0.3302, 0.6162], ["O", 0.0662, 0.8048, 0.9067], ["P", 0.4155, 0.361, 0.9009], ["O", 0.4937, 0.6214, 0.715], ["P", 0.0903, 0.8986, 0.7164], ["O", 0.7049, 0.938, 0.8301], ["O", 0.2549, 0.1, 0.6517], ["P", 0.3422, 0.0062, 0.9519], ["O", 0.026, 0.4555, 0.7171], ["O", 0.3478, 0.0206, 0.9216], ["O", 0.0253, 0.1251, 0.6507], ["O", 0.945, 0.7261, 0.796], ["O", 0.6097, 0.0288, 0.7063], ["O", 0.8165, 0.1161, 0.6753], ["O", 0.0394, 0.2113, 0.9212], ["O", 0.7907, 0.7003, 0.6055], ["O", 0.3907, 0.1287, 0.6958], ["O", 0.1931, 0.9119, 0.9635], ["O", 0.9716, 0.4514, 0.607], ["O", 0.6701, 0.8638, 0.6102], ["P", 0.4189, 0.7915, 0.9469], ["P", 0.4026, 0.1933, 0.8243], ["O", 0.7772, 0.8694, 0.7869], ["O", 0.9815, 0.1915, 0.7794], ["P", 0.8565, 0.7134, 0.678], ["O", 0.1247, 0.49, 0.8342], ["O", 0.8283, 0.5657, 0.6729], ["Dy", 0.4384, 0.0643, 0.8805], ["N", 0.9776, 0.5304, 0.9269], ["N", 0.1952, 0.4776, 0.9172], ["O", 0.4618, 0.0701, 0.6493], ["O", 0.3197, 0.5441, 0.6533], ["P", 0.1173, 0.7603, 0.8822], ["P", 0.9028, 0.5867, 0.7835], ["O", 0.4282, 0.4846, 0.8862], ["O", 0.7212, 0.8569, 0.7249], ["N", 0.8782, 0.8125, 0.6536], ["O", 0.9455, 0.9343, 0.8276], ["O", 0.6912, 0.8528, 0.8773], ["P", 0.1232, 0.3215, 0.7742], ["P", 0.9186, 0.7993, 0.6233], ["Dy", 0.917, 0.8576, 0.9259], ["P", 0.3852, 0.3238, 0.791], ["Dy", 0.1106, 0.8457, 0.8255], ["P", 0.1123, 0.5428, 0.8062], ["O", 0.3885, 0.235, 0.8853], ["O", 0.1334, 0.3511, 0.6078], ["O", 0.6945, 0.7291, 0.8333], ["Dy", 0.3994, 0.9397, 0.6877], ["O", 0.2397, 0.6894, 0.9459], ["N", 0.72, 0.4245, 0.9573], ["N", 0.4135, 0.3465, 0.8233], ["O", 0.9288, 0.4128, 0.9719], ["O", 0.1846, 0.7019, 0.8061], ["Dy", 0.8928, 0.0044, 0.752], ["O", 0.5365, 0.9872, 0.606], ["O", 0.9411, 0.6536, 0.9686], ["N", 0.4028, 0.1955, 0.6093], ["N", 0.1474, 0.4691, 0.7825], ["N", 0.4718, 0.7195, 0.969], ["Dy", 0.8567, 0.5029, 0.7141], ["P", 0.6503, 0.7005, 0.7211], ["P", 0.3524, 0.0698, 0.6313], ["O", 0.697, 0.6725, 0.6906], ["O", 0.1251, 0.3193, 0.7394], ["O", 0.1934, 0.6602, 0.6347], ["P", 0.1588, 0.7874, 0.6354], ["O", 0.0624, 0.2842, 0.6911], ["P", 0.0148, 0.3162, 0.7197], ["O", 0.9913, 0.9467, 0.6096], ["O", 0.1273, 0.2772, 0.8731], ["O", 0.6623, 0.3783, 0.6074], ["O", 0.5104, 0.1752, 0.8401], ["P", 0.9728, 0.2023, 0.6654], ["O", 0.952, 0.951, 0.963], ["O", 0.4808, 0.4582, 0.6059], ["O", 0.9817, 0.3307, 0.6483], ["O", 0.1919, 0.8324, 0.6647], ["O", 0.2459, 0.8846, 0.8674], ["N", 0.1772, 0.6575, 0.8914], ["O", 0.2986, 0.2881, 0.6863], ["O", 0.4985, 0.4406, 0.7709], ["P", 0.3411, 0.6706, 0.6378], ["N", 0.4686, 0.8192, 0.6498], ["P", 0.2752, 0.1426, 0.6831], ["O", 0.4666, 0.7225, 0.8498], ["P", 0.8023, 0.8755, 0.8167], ["O", 0.0285, 0.0236, 0.8921], ["N", 0.2423, 0.287, 0.7793], ["P", 0.1755, 0.3451, 0.9323], ["O", 0.9476, 0.5879, 0.7549], ["O", 0.4022, 0.1522, 0.9658], ["N", 0.4386, 0.9383, 0.9623], ["O", 0.0085, 0.7012, 0.8595], ["O", 0.528, 0.3806, 0.6494], ["Dy", 0.4602, 0.4965, 0.6766], ["P", 0.0259, 0.1566, 0.8897], ["O", 0.9444, 0.4974, 0.8025], ["P", 0.6328, 0.4948, 0.9435], ["N", 0.4039, 0.7027, 0.6069], ["P", 0.6457, 0.4903, 0.7577], ["O", 0.5533, 0.3996, 0.9179], ["O", 0.7348, 0.5018, 0.7845], ["O", 0.8687, 0.1889, 0.6069], ["O", 0.0502, 0.9481, 0.7422], ["N", 0.8648, 0.1792, 0.726], ["O", 0.728, 0.6416, 0.9339], ["O", 0.6515, 0.3876, 0.7385], ["P", 0.5244, 0.3586, 0.6191], ["O", 0.4648, 0.8089, 0.9183], ["P", 0.8957, 0.5094, 0.9542], ["O", 0.626, 0.0393, 0.8888], ["P", 0.1398, 0.5886, 0.9212], ["O", 0.1307, 0.033, 0.696], ["O", 0.5153, 0.4742, 0.9625]]}, "structure_after_r2scan": {"lattice_angstrom": [[9.567, 5.524, 0.0], [-9.567, 5.524, 0.0], [0.0, 0.0, 49.091]], "sites_fractional": [["Ga", 0.9991, 0.5001, 0.57], ["Ga", 0.1747, 0.8426, 0.5756], ["Ga", 0.9976, 0.9905, 0.5743], ["Ga", 0.1638, 0.3326, 0.5712], ["Ga", 0.3381, 0.667, 0.5708], ["Ga", 0.3393, 0.1675, 0.5712], ["Ga", 0.4984, 0.4969, 0.5697], ["Ga", 0.6683, 0.832, 0.5721], ["Ga", 0.5038, 0.9995, 0.5694], ["Ga", 0.6676, 0.3362, 0.5706], ["Ga", 0.8302, 0.6664, 0.5707], ["Ga", 0.8349, 0.1656, 0.5698], ["N", 0.1694, 0.6711, 0.5608], ["N", 0.3362, 1.0, 0.5583], ["N", 0.1653, 0.1627, 0.561], ["N", 0.3305, 0.4966, 0.5582], ["N", 0.5039, 0.8333, 0.5569], ["N", 0.5006, 0.3321, 0.5564], ["N", 0.6621, 0.6656, 0.5575], ["N", 0.8362, 0.9976, 0.5592], ["N", 0.6696, 0.1698, 0.5585], ["N", 0.8339, 0.5022, 0.5582], ["N", 0.0051, 0.8308, 0.5591], ["N", 0.0003, 0.3335, 0.5565], ["Ga", 0.1674, 0.6688, 0.5197], ["Ga", 0.3329, 0.9994, 0.5188], ["Ga", 0.1659, 0.1656, 0.5198], ["Ga", 0.3328, 0.4995, 0.5186], ["Ga", 0.5011, 0.8332, 0.5181], ["Ga", 0.4999, 0.333, 0.5178], ["Ga", 0.6658, 0.667, 0.5183], ["Ga", 0.834, 0.999, 0.5191], ["Ga", 0.6671, 0.1675, 0.5185], ["Ga", 0.8332, 0.5006, 0.5185], ["Ga", 0.0017, 0.8333, 0.5194], ["Ga", 0.0003, 0.3334, 0.5178], ["N", 0.0, 0.5, 0.5056], ["N", 0.1667, 0.8333, 0.5056], ["N", 0.0, 0.0, 0.5056], ["N", 0.1667, 0.3333, 0.5056], ["N", 0.3333, 0.6667, 0.5056], ["N", 0.3333, 0.1667, 0.5056], ["N", 0.5, 0.5, 0.5056], ["N", 0.6667, 0.8333, 0.5056], ["N", 0.5, 0.0, 0.5056], ["N", 0.6667, 0.3333, 0.5056], ["N", 0.8333, 0.6667, 0.5056], ["N", 0.8333, 0.1667, 0.5056], ["Ga", 0.0, 0.5, 0.4657], ["Ga", 0.1667, 0.8333, 0.4657], ["Ga", 0.0, 0.0, 0.4657], ["Ga", 0.1667, 0.3333, 0.4657], ["Ga", 0.3333, 0.6667, 0.4657], ["Ga", 0.3333, 0.1667, 0.4657], ["Ga", 0.5, 0.5, 0.4657], ["Ga", 0.6667, 0.8333, 0.4657], ["Ga", 0.5, 0.0, 0.4657], ["Ga", 0.6667, 0.3333, 0.4657], ["Ga", 0.8333, 0.6667, 0.4657], ["Ga", 0.8333, 0.1667, 0.4657], ["N", 0.1667, 0.6667, 0.4527], ["N", 0.3333, 1.0, 0.4527], ["N", 0.1667, 0.1667, 0.4527], ["N", 0.3333, 0.5, 0.4527], ["N", 0.5, 0.8333, 0.4527], ["N", 0.5, 0.3333, 0.4527], ["N", 0.6667, 0.6667, 0.4527], ["N", 0.8333, 1.0, 0.4527], ["N", 0.6667, 0.1667, 0.4527], ["N", 0.8333, 0.5, 0.4527], ["N", 0.0, 0.8333, 0.4527], ["N", 1.0, 0.3333, 0.4527], ["Ga", 0.1667, 0.6667, 0.4128], ["Ga", 0.3333, 1.0, 0.4128], ["Ga", 0.1667, 0.1667, 0.4128], ["Ga", 0.3333, 0.5, 0.4128], ["Ga", 0.5, 0.8333, 0.4128], ["Ga", 0.5, 0.3333, 0.4128], ["Ga", 0.6667, 0.6667, 0.4128], ["Ga", 0.8333, 1.0, 0.4128], ["Ga", 0.6667, 0.1667, 0.4128], ["Ga", 0.8333, 0.5, 0.4128], ["Ga", 0.0, 0.8333, 0.4128], ["Ga", 1.0, 0.3333, 0.4128], ["N", 0.0, 0.5, 0.3998], ["N", 0.1667, 0.8333, 0.3998], ["N", 0.0, 0.0, 0.3998], ["N", 0.1667, 0.3333, 0.3998], ["N", 0.3333, 0.6667, 0.3998], ["N", 0.3333, 0.1667, 0.3998], ["N", 0.5, 0.5, 0.3998], ["N", 0.6667, 0.8333, 0.3998], ["N", 0.5, 0.0, 0.3998], ["N", 0.6667, 0.3333, 0.3998], ["N", 0.8333, 0.6667, 0.3998], ["N", 0.8333, 0.1667, 0.3998], ["Ga", 0.0, 0.5, 0.3599], ["Ga", 0.1667, 0.8333, 0.3599], ["Ga", 0.0, 0.0, 0.3599], ["Ga", 0.1667, 0.3333, 0.3599], ["Ga", 0.3333, 0.6667, 0.3599], ["Ga", 0.3333, 0.1667, 0.3599], ["Ga", 0.5, 0.5, 0.3599], ["Ga", 0.6667, 0.8333, 0.3599], ["Ga", 0.5, 0.0, 0.3599], ["Ga", 0.6667, 0.3333, 0.3599], ["Ga", 0.8333, 0.6667, 0.3599], ["Ga", 0.8333, 0.1667, 0.3599], ["N", 0.1667, 0.6667, 0.3469], ["N", 0.3333, 1.0, 0.3469], ["N", 0.1667, 0.1667, 0.3469], ["N", 0.3333, 0.5, 0.3469], ["N", 0.5, 0.8333, 0.3469], ["N", 0.5, 0.3333, 0.3469], ["N", 0.6667, 0.6667, 0.3469], ["N", 0.8333, 1.0, 0.3469], ["N", 0.6667, 0.1667, 0.3469], ["N", 0.8333, 0.5, 0.3469], ["N", 0.0, 0.8333, 0.3469], ["N", 1.0, 0.3333, 0.3469], ["H", 0.3333, 1.0, 0.3261], ["H", 0.1667, 0.1667, 0.3261], ["H", 0.3333, 0.5, 0.3261], ["H", 0.5, 0.8333, 0.3261], ["H", 0.6667, 0.6667, 0.3261], ["H", 0.6667, 0.1667, 0.3261], ["H", 0.8333, 0.5, 0.3261], ["H", 0.0, 0.8333, 0.3261], ["H", 1.0, 0.3333, 0.3261], ["Ga", 0.9986, 0.4956, 0.0049], ["Ga", 0.1663, 0.8369, 0.9984], ["Ga", 0.9906, 0.9899, 0.9975], ["Ga", 0.1684, 0.3308, 0.0012], ["Ga", 0.3457, 0.6705, 1.0], ["Ga", 0.3385, 0.1627, 0.0004], ["Ga", 0.5014, 0.4988, 0.9998], ["Ga", 0.6423, 0.8202, 0.9964], ["Ga", 0.4917, 0.9907, 0.9994], ["Ga", 0.6712, 0.343, 0.9969], ["Ga", 0.8451, 0.6687, 0.0008], ["Ga", 0.8327, 0.1681, 0.0048], ["N", 0.1714, 0.6676, 0.0111], ["N", 0.3326, 0.9971, 0.0146], ["N", 0.1652, 0.1603, 0.0108], ["N", 0.3349, 0.4972, 0.013], ["N", 0.5012, 0.8388, 0.0163], ["N", 0.5027, 0.3334, 0.0127], ["N", 0.6709, 0.6686, 0.0105], ["N", 0.8223, 0.9943, 0.0112], ["N", 0.6631, 0.1691, 0.0099], ["N", 0.8302, 0.4981, 0.0157], ["N", 0.0038, 0.8351, 0.0139], ["N", 0.0038, 0.3282, 0.0153], ["Ga", 0.1693, 0.6694, 0.0521], ["Ga", 0.3331, 0.9991, 0.0532], ["Ga", 0.1663, 0.1646, 0.0518], ["Ga", 0.3339, 0.5001, 0.0528], ["Ga", 0.5011, 0.8349, 0.0541], ["Ga", 0.5009, 0.3334, 0.0524], ["Ga", 0.6678, 0.6679, 0.0517], ["Ga", 0.8311, 0.997, 0.052], ["Ga", 0.6639, 0.1671, 0.0521], ["Ga", 0.8312, 0.4995, 0.054], ["Ga", 0.0012, 0.8337, 0.0529], ["Ga", 0.0012, 0.3328, 0.0545], ["N", 0.0, 0.5, 0.0659], ["N", 0.1667, 0.8333, 0.0659], ["N", 0.0, 0.0, 0.0659], ["N", 0.1667, 0.3333, 0.0659], ["N", 0.3333, 0.6667, 0.0659], ["N", 0.3333, 0.1667, 0.0659], ["N", 0.5, 0.5, 0.0659], ["N", 0.6667, 0.8333, 0.0659], ["N", 0.5, 0.0, 0.0659], ["N", 0.6667, 0.3333, 0.0659], ["N", 0.8333, 0.6667, 0.0659], ["N", 0.8333, 0.1667, 0.0659], ["Ga", 0.0, 0.5, 0.1058], ["Ga", 0.1667, 0.8333, 0.1058], ["Ga", 0.0, 0.0, 0.1058], ["Ga", 0.1667, 0.3333, 0.1058], ["Ga", 0.3333, 0.6667, 0.1058], ["Ga", 0.3333, 0.1667, 0.1058], ["Ga", 0.5, 0.5, 0.1058], ["Ga", 0.6667, 0.8333, 0.1058], ["Ga", 0.5, 0.0, 0.1058], ["Ga", 0.6667, 0.3333, 0.1058], ["Ga", 0.8333, 0.6667, 0.1058], ["Ga", 0.8333, 0.1667, 0.1058], ["N", 0.1667, 0.6667, 0.1188], ["N", 0.3333, 1.0, 0.1188], ["N", 0.1667, 0.1667, 0.1188], ["N", 0.3333, 0.5, 0.1188], ["N", 0.5, 0.8333, 0.1188], ["N", 0.5, 0.3333, 0.1188], ["N", 0.6667, 0.6667, 0.1188], ["N", 0.8333, 1.0, 0.1188], ["N", 0.6667, 0.1667, 0.1188], ["N", 0.8333, 0.5, 0.1188], ["N", 0.0, 0.8333, 0.1188], ["N", 1.0, 0.3333, 0.1188], ["Ga", 0.1667, 0.6667, 0.1587], ["Ga", 0.3333, 1.0, 0.1587], ["Ga", 0.1667, 0.1667, 0.1587], ["Ga", 0.3333, 0.5, 0.1587], ["Ga", 0.5, 0.8333, 0.1587], ["Ga", 0.5, 0.3333, 0.1587], ["Ga", 0.6667, 0.6667, 0.1587], ["Ga", 0.8333, 1.0, 0.1587], ["Ga", 0.6667, 0.1667, 0.1587], ["Ga", 0.8333, 0.5, 0.1587], ["Ga", 0.0, 0.8333, 0.1587], ["Ga", 1.0, 0.3333, 0.1587], ["N", 0.0, 0.5, 0.1718], ["N", 0.1667, 0.8333, 0.1718], ["N", 0.0, 0.0, 0.1718], ["N", 0.1667, 0.3333, 0.1718], ["N", 0.3333, 0.6667, 0.1718], ["N", 0.3333, 0.1667, 0.1718], ["N", 0.5, 0.5, 0.1718], ["N", 0.6667, 0.8333, 0.1718], ["N", 0.5, 0.0, 0.1718], ["N", 0.6667, 0.3333, 0.1718], ["N", 0.8333, 0.6667, 0.1718], ["N", 0.8333, 0.1667, 0.1718], ["Ga", 0.0, 0.5, 0.2116], ["Ga", 0.1667, 0.8333, 0.2116], ["Ga", 0.0, 0.0, 0.2116], ["Ga", 0.1667, 0.3333, 0.2116], ["Ga", 0.3333, 0.6667, 0.2116], ["Ga", 0.3333, 0.1667, 0.2116], ["Ga", 0.5, 0.5, 0.2116], ["Ga", 0.6667, 0.8333, 0.2116], ["Ga", 0.5, 0.0, 0.2116], ["Ga", 0.6667, 0.3333, 0.2116], ["Ga", 0.8333, 0.6667, 0.2116], ["Ga", 0.8333, 0.1667, 0.2116], ["N", 0.1667, 0.6667, 0.2247], ["N", 0.3333, 1.0, 0.2247], ["N", 0.1667, 0.1667, 0.2247], ["N", 0.3333, 0.5, 0.2247], ["N", 0.5, 0.8333, 0.2247], ["N", 0.5, 0.3333, 0.2247], ["N", 0.6667, 0.6667, 0.2247], ["N", 0.8333, 1.0, 0.2247], ["N", 0.6667, 0.1667, 0.2247], ["N", 0.8333, 0.5, 0.2247], ["N", 0.0, 0.8333, 0.2247], ["N", 1.0, 0.3333, 0.2247], ["H", 0.3333, 1.0, 0.2454], ["H", 0.1667, 0.1667, 0.2454], ["H", 0.3333, 0.5, 0.2454], ["H", 0.5, 0.8333, 0.2454], ["H", 0.6667, 0.6667, 0.2454], ["H", 0.6667, 0.1667, 0.2454], ["H", 0.8333, 0.5, 0.2454], ["H", 0.0, 0.8333, 0.2454], ["H", 1.0, 0.3333, 0.2454], ["N", 0.6915, 0.6237, 0.7409], ["O", 0.7258, 0.2939, 0.6973], ["N", 0.9416, 0.7548, 0.7009], ["O", 0.7525, 0.9712, 0.9242], ["P", 0.7125, 0.0002, 0.8971], ["O", 0.1905, 0.8875, 0.7205], ["O", 0.4125, 0.2131, 0.7917], ["O", 0.2876, 0.3146, 0.9257], ["N", 0.2412, 0.9054, 0.6151], ["O", 0.8538, 0.1255, 0.8835], ["O", 0.1543, 0.3426, 0.9636], ["P", 0.7287, 0.1624, 0.7031], ["P", 0.6146, 0.8043, 0.8515], ["O", 0.2818, 0.0764, 0.8337], ["P", 0.5261, 0.856, 0.6189], ["N", 0.994, 0.708, 0.6258], ["Dy", 0.2498, 0.5233, 0.8692], ["P", 0.9863, 0.3304, 0.6166], ["O", 0.0462, 0.7995, 0.9073], ["P", 0.4029, 0.3601, 0.9018], ["O", 0.4744, 0.597, 0.7153], ["P", 0.0616, 0.8969, 0.7149], ["O", 0.7009, 0.9403, 0.833], ["O", 0.233, 0.089, 0.65], ["P", 0.3404, 0.0069, 0.9509], ["O", 0.9978, 0.4576, 0.7173], ["O", 0.3461, 0.0219, 0.9207], ["O", 0.9985, 0.1197, 0.653], ["O", 0.947, 0.7434, 0.7969], ["O", 0.5907, 0.0321, 0.707], ["O", 0.7964, 0.1315, 0.6757], ["O", 0.0287, 0.2127, 0.9226], ["O", 0.782, 0.6903, 0.6052], ["O", 0.365, 0.128, 0.6951], ["O", 0.1913, 0.914, 0.9631], ["O", 0.9699, 0.4516, 0.6065], ["O", 0.663, 0.8629, 0.6101], ["P", 0.4136, 0.7879, 0.9467], ["P", 0.4098, 0.2169, 0.8258], ["O", 0.7756, 0.8688, 0.7906], ["O", 0.9655, 0.1913, 0.7807], ["P", 0.8159, 0.7206, 0.6803], ["O", 0.1092, 0.4934, 0.8362], ["O", 0.7306, 0.5578, 0.6797], ["Dy", 0.4236, 0.0726, 0.8775], ["N", 0.9711, 0.5281, 0.9275], ["N", 0.1882, 0.4784, 0.9176], ["O", 0.4404, 0.0576, 0.6504], ["O", 0.3253, 0.5433, 0.6537], ["P", 0.1027, 0.758, 0.8831], ["P", 0.8929, 0.5993, 0.7855], ["O", 0.4186, 0.4864, 0.8878], ["O", 0.6519, 0.8357, 0.7377], ["N", 0.8451, 0.8016, 0.653], ["O", 0.9442, 0.9397, 0.8314], ["O", 0.6811, 0.8579, 0.8804], ["P", 0.1045, 0.3249, 0.7753], ["P", 0.9034, 0.7876, 0.6247], ["Dy", 0.8961, 0.855, 0.9247], ["P", 0.3702, 0.3357, 0.7925], ["Dy", 0.1095, 0.8552, 0.8274], ["P", 0.0965, 0.547, 0.8084], ["O", 0.3674, 0.2334, 0.8857], ["O", 0.129, 0.3485, 0.6083], ["O", 0.6938, 0.7333, 0.8375], ["Dy", 0.3781, 0.941, 0.6907], ["O", 0.2336, 0.6882, 0.9465], ["N", 0.7124, 0.4219, 0.9572], ["N", 0.3936, 0.3561, 0.825], ["O", 0.917, 0.4066, 0.9725], ["O", 0.1754, 0.7067, 0.8082], ["Dy", 0.8574, 0.004, 0.7541], ["O", 0.5273, 0.984, 0.6064], ["O", 0.9353, 0.649, 0.9689], ["N", 0.3926, 0.1816, 0.6088], ["N", 0.1251, 0.4699, 0.7843], ["N", 0.4692, 0.7192, 0.969], ["Dy", 0.8235, 0.5062, 0.7168], ["P", 0.6231, 0.7007, 0.7245], ["P", 0.3347, 0.0569, 0.6314], ["O", 0.6999, 0.7494, 0.6948], ["O", 0.1036, 0.3272, 0.7408], ["O", 0.1873, 0.6527, 0.6364], ["P", 0.1457, 0.7753, 0.637], ["O", 0.0427, 0.287, 0.6927], ["P", 0.9921, 0.3213, 0.721], ["O", 0.9828, 0.9342, 0.6103], ["O", 0.1106, 0.2794, 0.8741], ["O", 0.6533, 0.3654, 0.6074], ["O", 0.5304, 0.2201, 0.841], ["P", 0.9542, 0.2059, 0.6669], ["O", 0.9301, 0.9294, 0.964], ["O", 0.4739, 0.4467, 0.6061], ["O", 0.9757, 0.336, 0.6485], ["O", 0.1852, 0.8277, 0.6658], ["O", 0.2309, 0.885, 0.869], ["N", 0.1668, 0.6583, 0.8921], ["O", 0.2755, 0.2853, 0.6824], ["O", 0.4878, 0.4582, 0.7735], ["P", 0.3385, 0.6678, 0.6387], ["N", 0.4637, 0.8179, 0.6501], ["P", 0.25, 0.1385, 0.6811], ["O", 0.4609, 0.7242, 0.8516], ["P", 0.801, 0.8787, 0.8203], ["O", 0.0079, 0.0243, 0.8924], ["N", 0.2287, 0.2959, 0.7798], ["P", 0.1663, 0.3459, 0.933], ["O", 0.9302, 0.59, 0.7567], ["O", 0.4009, 0.1522, 0.9653], ["N", 0.4352, 0.9369, 0.9616], ["O", 0.9986, 0.7009, 0.8595], ["O", 0.5125, 0.357, 0.6492], ["Dy", 0.4633, 0.4856, 0.6765], ["P", 0.0084, 0.1593, 0.8907], ["O", 0.9309, 0.5092, 0.8051], ["P", 0.624, 0.4899, 0.9431], ["N", 0.3966, 0.6995, 0.6073], ["P", 0.6321, 0.4928, 0.7606], ["O", 0.5406, 0.3919, 0.9181], ["O", 0.7254, 0.5255, 0.7877], ["O", 0.8648, 0.1896, 0.6072], ["O", 1.0, 0.9415, 0.7381], ["N", 0.8422, 0.1831, 0.7269], ["O", 0.7189, 0.635, 0.9327], ["O", 0.6357, 0.3764, 0.7456], ["P", 0.514, 0.3434, 0.619], ["O", 0.4566, 0.7991, 0.9181], ["P", 0.8879, 0.5055, 0.9544], ["O", 0.606, 0.04, 0.8898], ["P", 0.133, 0.5888, 0.9216], ["O", 0.105, 0.029, 0.6937], ["O", 0.5099, 0.474, 0.9626]]}, "definitions": "The barrier for holes is the channel's valence edge less the insulator's, and that for electrons is the insulator's conduction edge less the channel's. By our own rule, the glass's valence edge passes over one filled level for every 20 anions, which in oxides usually puts it 0.2 to 0.7 eV under the highest, and with nitrogen can put it further. Its conduction edge passes over up to as many empty levels that are spread over fewer than ten atoms.", "run_times": ["r²SCAN and HSE06 on the channel's crystal in our DFT code (4 atoms): 11 s on 16 vCPUs (Intel Xeon).", "melt, quench and vibrations of the glass with PET-MAD, 6 runs (108 atoms): 1,789 to 2,422 s each on 4 vCPUs (AMD EPYC).", "r²SCAN relaxation of the glass in our DFT code, 5 runs (108 atoms): 237 to 2,821 s each on 16 vCPUs (AMD EPYC, Intel Xeon).", "levels of the glass in our DFT code, once with HSE06 and twice with dielectric-dependent PBE0, 5 runs (108 atoms): 216 to 279 s each on 16 vCPUs (AMD EPYC).", "r²SCAN relaxation of the glass in our DFT code, with no result: 539 s on 16 vCPUs (AMD EPYC).", "melt and quench of the insulator on the channel with PET-MAD, 10 runs (300 atoms): 807 to 5,906 s each on 16 vCPUs (AMD EPYC, Intel Xeon).", "r²SCAN relaxation of the stack in our DFT code, 10 runs (390 atoms): 455 to 2,543 s each on 16 vCPUs (AMD EPYC, Intel Xeon)."]}